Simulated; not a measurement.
{"series": "Binding of C₃H₄N₂, to give Hg(II) with n × pyrazole, at a net charge of +2", "what_changes": "the number of ligands, n", "about": "These values are gathered from the members' own records, and the series may have further members that aren't given here. A pair of members is compared in the methods that have both. The methods disagree on it if two put it in opposite orders, each by more than any stated margin, and it's otherwise too close to tell if one is within that margin. Signs are counted likewise. A percentage is null where the mean size is within the margin. Agreement between methods doesn't show that they're right.", "quantities": [{"quantity": "log₁₀ K of binding, with 12 outer waters", "methods_and_checks": ["Single points in def2-TZVPD and SMD water, with any CCSD(T) in a local approximation (DLPNO) and near its basis limit, on B3LYP-D4's structures and vibrations of the lowest forms that a learned potential proposed, at 25 °C. Any CCSD(T) has ωB97M-V's outer waters. All methods share their arrangements, which scatter by about 6 kJ/mol a solute, so small differences between members may be chance. Against 553 binding constants that were measured, or follow from measured constants, ωB97M-V's values with 12 outer waters were 2.5 powers of ten off on average (50% of their mean size), with a mean error of +1.8. The other methods' average misses were: PBE0-D3(BJ) 3.3, r²SCAN-D4 2.9, CCSD(T) 2.5 (on 131). Between like-charged cases that differ only in the ion or the ligand, the 2741 changes were off by 67% of their measured mean size, and 92% of the 1754 of a power of ten or more had the right sign. Within one oxidation state, the 2708 changes were off by 67% of their measured mean size, and 92% of the 1736 of a power of ten or more had the right sign. The check of ωB97M-V, whose marks were 2 powers of ten, 50% and 85%, was missed."], "members": [{"member": "n = 1", "note": "[Hg(H₂O)₆]²⁺ + C₃H₄N₂ ⇌ [Hg(C₃H₄N₂)(H₂O)₅]²⁺ + H₂O.", "ωB97M-V": 4.6, "PBE0-D3(BJ)": 5.8, "r²SCAN-D4": 4.7, "CCSD(T)": 6.1}, {"member": "n = 2", "note": "[Hg(C₃H₄N₂)(H₂O)₅]²⁺ + C₃H₄N₂ ⇌ [Hg(C₃H₄N₂)₂(H₂O)₂]²⁺ + 3 H₂O.", "ωB97M-V": 6.0, "PBE0-D3(BJ)": 7.5, "r²SCAN-D4": 6.0, "CCSD(T)": 9.7}], "agreement": {"margin": 0.5, "all methods": {"on_each_member's_sign": {"agree": 2, "disagree": 0}, "on_each_pair's_order": {"agree": 1, "disagree": 0}}, "PBE0-D3(BJ) against ωB97M-V": {"on_each_member's_sign": {"agree": 2, "disagree": 0}, "on_each_pair's_order": {"agree": 1, "disagree": 0}, "mean_difference": 1.35, "mean_absolute_difference_as_percent_of_the_mean_size": 25.5, "mean_absolute_difference_in_changes_between_members_as_percent_of_their_mean_size": 21.4}, "r²SCAN-D4 against ωB97M-V": {"on_each_member's_sign": {"agree": 2, "disagree": 0}, "on_each_pair's_order": {"agree": 1, "disagree": 0}, "mean_difference": 0.05, "mean_absolute_difference_as_percent_of_the_mean_size": 0.9, "mean_absolute_difference_in_changes_between_members_as_percent_of_their_mean_size": 7.1}, "CCSD(T) against ωB97M-V": {"on_each_member's_sign": {"agree": 2, "disagree": 0}, "on_each_pair's_order": {"agree": 1, "disagree": 0}, "mean_difference": 2.6, "mean_absolute_difference_as_percent_of_the_mean_size": 49.1, "mean_absolute_difference_in_changes_between_members_as_percent_of_their_mean_size": 157.1}}}, {"quantity": "log₁₀ K of binding, with no outer waters", "methods_and_checks": ["Single points in def2-TZVPD and SMD water, with any CCSD(T) in a local approximation (DLPNO) and near its basis limit, on B3LYP-D4's structures and vibrations of the lowest forms that a learned potential proposed, at 25 °C. Each species' form was chosen by ωB97M-V, allowing for outer waters, and so needn't be its lowest without them, or in another method. Against 553 binding constants that were measured, or follow from measured constants, ωB97M-V's values with no outer waters were 9.3 powers of ten off on average (185% of their mean size), with a mean error of +9.3. The other methods' average misses were: PBE0-D3(BJ) 10.0, r²SCAN-D4 10.1, LC-ωPBE-D3(BJ) 10.4, CCSD(T) 9.1 (on 188). Between like-charged cases that differ only in the ion or the ligand, the 2741 changes were off by 121% of their measured mean size, and 93% of the 1754 of a power of ten or more had the right sign. Within one oxidation state, the 2708 changes were off by 120% of their measured mean size, and 93% of the 1736 of a power of ten or more had the right sign. The check of ωB97M-V, whose marks were 2 powers of ten, 50% and 85%, was missed."], "members": [{"member": "n = 1", "note": "[Hg(H₂O)₆]²⁺ + C₃H₄N₂ ⇌ [Hg(C₃H₄N₂)(H₂O)₅]²⁺ + H₂O.", "ωB97M-V": 4.8, "PBE0-D3(BJ)": 5.8, "r²SCAN-D4": 4.8, "LC-ωPBE-D3(BJ)": 6.3, "CCSD(T)": 6.2}, {"member": "n = 2", "note": "[Hg(C₃H₄N₂)(H₂O)₅]²⁺ + C₃H₄N₂ ⇌ [Hg(C₃H₄N₂)₂(H₂O)₂]²⁺ + 3 H₂O.", "ωB97M-V": 7.7, "PBE0-D3(BJ)": 10.3, "r²SCAN-D4": 7.9, "LC-ωPBE-D3(BJ)": 11.0, "CCSD(T)": 11.4}], "agreement": {"margin": 0.5, "all methods": {"on_each_member's_sign": {"agree": 2, "disagree": 0}, "on_each_pair's_order": {"agree": 1, "disagree": 0}}, "PBE0-D3(BJ) against ωB97M-V": {"on_each_member's_sign": {"agree": 2, "disagree": 0}, "on_each_pair's_order": {"agree": 1, "disagree": 0}, "mean_difference": 1.8, "mean_absolute_difference_as_percent_of_the_mean_size": 28.8, "mean_absolute_difference_in_changes_between_members_as_percent_of_their_mean_size": 55.2}, "r²SCAN-D4 against ωB97M-V": {"on_each_member's_sign": {"agree": 2, "disagree": 0}, "on_each_pair's_order": {"agree": 1, "disagree": 0}, "mean_difference": 0.1, "mean_absolute_difference_as_percent_of_the_mean_size": 1.6, "mean_absolute_difference_in_changes_between_members_as_percent_of_their_mean_size": 6.9}, "LC-ωPBE-D3(BJ) against ωB97M-V": {"on_each_member's_sign": {"agree": 2, "disagree": 0}, "on_each_pair's_order": {"agree": 1, "disagree": 0}, "mean_difference": 2.4, "mean_absolute_difference_as_percent_of_the_mean_size": 38.4, "mean_absolute_difference_in_changes_between_members_as_percent_of_their_mean_size": 62.1}, "CCSD(T) against ωB97M-V": {"on_each_member's_sign": {"agree": 2, "disagree": 0}, "on_each_pair's_order": {"agree": 1, "disagree": 0}, "mean_difference": 2.55, "mean_absolute_difference_as_percent_of_the_mean_size": 40.8, "mean_absolute_difference_in_changes_between_members_as_percent_of_their_mean_size": 79.3}}}, {"quantity": "the product's shortest bond from the centre to that ligand, in Å", "methods_and_checks": ["B3LYP-D4 in C-PCM water, with no outer waters. Each species' form was chosen by ωB97M-V, allowing for outer waters, and so needn't be its lowest without them, or in another method."], "members": [{"member": "n = 1", "note": "In [Hg(C₃H₄N₂)(H₂O)₅]²⁺.", "B3LYP-D4": 2.153}, {"member": "n = 2", "note": "In [Hg(C₃H₄N₂)₂(H₂O)₂]²⁺.", "B3LYP-D4": 2.058}]}]}